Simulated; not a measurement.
{"formula": "PdMo(NH3)4O4", "space_group": "I4_1/amd", "property": "effective masses", "method": {"name": "r²SCAN+rVV10 without spin–orbit coupling or phonons, as the bare bands' conductivity masses, averaged over each edge's carriers at 300 K", "program": "The DFT code and BoltzTraP2 26.3.1"}, "notes": ["A carrier's mass is the harmonic mean over directions.", "The distance to the next band is the least at one k-point, among the states within 0.1 eV of the edge.", "A density-of-states mass gives the effective density of states at 300 K, and can lie under the conductivity mass where a band isn't parabolic.", "Values are capped at 50 mₑ. A heavier mass is only rough, and the interpolation's noise can make it far too light.", "Coordinates of k are in the reciprocal axes of the conventional cell.", "The remaining notes are on the crystal's structure and ground state.", "In a crystal of molecules, the gap in r²SCAN+rVV10 was typically 35 to 45% narrower than by G₀W₀ in our tests."], "caution": "Some of these results are doubtful; see the notes after them.", "values": {"electron_mass_mₑ": 1.3, "electron_masses_by_direction_mₑ": {"in the ab plane": 0.93, "along c": 12}, "electron_density_of_states_mass_mₑ": 2.0, "effective_density_of_conduction_states_at_300_K_per_cm3": 7.3e+19, "conduction_bottom_at": "Γ", "distance_to_the_next_conduction_band_eV": 0.0, "hole_mass_mₑ": "over 50", "hole_masses_by_direction_mₑ": {"in the ab plane": "over 50", "along c": "over 50"}, "hole_density_of_states_mass_mₑ": 32, "effective_density_of_valence_states_at_300_K_per_cm3": 4.5e+21, "valence_top_at": "near k = (0.35, 0.35, 0.19)", "distance_to_the_next_valence_band_eV": 0.0}, "structure": {"origin_choice": 2, "cell": {"a": 7.394, "c": 15.436}, "sites": [["Pd", "4a", 0, 0.75, 0.125], ["Mo", "4b", 0, 0.25, 0.375], ["O", "16h", 0, 0.0538, 0.3094], ["N", "16h", 0, 0.0264, 0.1254], ["H", "16h", 0, 0.0614, 0.19], ["H", "32i", 0.1113, 0.0835, 0.0968]], "relaxed_in": "r²SCAN+rVV10", "starting_structure": "a measured one from the Crystallography Open Database"}, "ground_state": {"method": "r²SCAN+rVV10", "program": "dft", "energy_above_hull_meV_per_atom": 0, "magnetic_order": "none"}, "notes_on_the_results": {"notes": ["The valence band comes within 0.02 eV of its top at Γ too.", "Holes, whose edge lies at a point near k = (0.35, 0.35, 0.19): 63 mₑ in the ab plane and 61 along c, with a harmonic mean of 62. Their band comes within 0.02 eV of that edge at Γ, where the gap counts as direct. Their density-of-states mass, with all bands and valleys, is 31.8 mₑ. At the edge's own wavevector, the next band lies 0.02 eV lower. Among the states within 0.1 eV of the edge, that vertical distance falls to zero."], "on_the_method": {"known_error": "We have no test on crystals of molecules or on bands as narrow as its holes', whose masses depend strongly on the functional, and whose real carriers often hop as small polarons."}}, "run_times": {"this_property": ["r²SCAN+rVV10 single point with band energies, 5 runs (44 atoms, 3×3×3 k-mesh): from 8 s (bands at 20 k-points) to 73 s (bands at 320 k-points) on 16 vCPUs, summing to 2.8 min.", "r²SCAN+rVV10 single point with band energies (44 atoms, 3×3×3 k-mesh, bands at 1 k-point): 15 s on 4 vCPUs (Intel Xeon).", "BoltzTraP2, band interpolation and Boltzmann transport (44 atoms, 9 bands, 189 irreducible k-points): 5 s on 4 vCPUs (Intel Xeon).", "Together these used 45 vCPU-minutes."]}}